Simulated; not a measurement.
{"material": "amorphous Mg₀.₇Zr₀.₃O₁.₃ on 4H-SiC", "family": "amorphous insulators on GaN and silicon carbide", "design": {"channel": "4H-SiC", "host": "Mg", "guest": "Zr", "share": 0.3, "nitrogen": 0}, "what": "one cell of amorphous Mg₀.₇Zr₀.₃O₁.₃", "formula": "Mg35Zr15O65", "method": "Quenched from the melt with the learned potential PET-MAD, which also gave the vibrations, and relaxed with its cell in r²SCAN (our DFT code). The gap with vibrations is from one snapshot, so its difference from the gap at rest is noisy. A gap is at Γ. It passes over one filled level for every 20 anions, and up to as many empty ones that are spread over fewer than ten atoms. The optical permittivity is from r²SCAN in VASP.", "check_against_measurements": {"summary": "Barriers for holes were compared with 18 photoemission values from three groups, mostly of simple oxides on GaN. A change of insulator within one group's values was 0.63 eV off, against 1.03 eV for predicting no change, but among the metal oxides alone it was hardly better than predicting no change. Barriers for electrons failed the same check (1.6 eV off, no better than no change), and oxynitrides, the interface's own dipole and the other properties are unchecked.", "properties": {"barrier for holes": {"bar": "missed, with an error in a change of 0.63 eV, where 0.5 was allowed and predicting no change gives 1.03", "least_change_taken_as_resolved": "0.65 eV"}}, "failed": {"barrier for electrons": "an error in a change of 1.63 eV, against a bar of 0.50 and 1.60 for predicting no change"}}, "known_limit": "Against 12 measured cases on GaN and SiC, ten of this method's conduction edges were within about 0.8 eV, as often high as low. MgO's was about 3 eV too low, and that of an oxide of Al and Ti 1.5 eV too high. So a change in the barrier for electrons between insulators was no better than predicting none.", "caveats": ["By our own rule, a cell is partly crystallised if its cations' strongest Bragg peak is over half a perfect crystal's. Glassy ones have 0.15 to 0.4 of it, and some lie between.", "The hybrid's gaps of these glasses can miss those of real films by about 2 eV either way. Silica's is 9.9 eV against a measured 8.9 (Afanas'ev and Stesmans, 2000), and MgO's barriers on GaN are 2.3 eV for holes and 0.1 for electrons, against a measured 1.2 and 2.8 (Supardan and colleagues, 2019)."], "quench_ps": 13.8, "partly_crystallised": false, "density_g_cm3": 3.901, "optical_permittivity_zz": 3.409, "gap_ev": {"r2scan": 4.261, "hse06": 5.248, "dielectric_dependent_pbe0": 6.39, "dielectric_dependent_pbe0_with_vibrations": 6.222}, "cations": {"Mg": {"anions_around": 4.657, "median_bond_angstrom": 2.032}, "Zr": {"anions_around": 6.267, "median_bond_angstrom": 2.125}}, "largest_force_left_ev_angstrom": 0.058, "structure_from_learned_potential": {"lattice_angstrom": [[11.186, 0.0, 0.0], [0.0, 11.186, 0.0], [0.0, 0.0, 11.186]], "sites_fractional": [["Mg", 0.9555, 0.7489, 0.396], ["O", 0.4129, 0.2722, 0.7149], ["O", 0.4466, 0.1034, 0.5652], ["O", 0.2519, 0.1279, 0.1216], ["O", 0.7215, 0.7261, 0.6533], ["O", 0.0731, 0.8827, 0.4163], ["Mg", 0.7969, 0.0872, 0.7889], ["Mg", 0.838, 0.2184, 0.3092], ["O", 0.6447, 0.9245, 0.1196], ["Zr", 0.17, 0.5889, 0.2866], ["O", 0.0802, 0.9517, 0.0028], ["O", 0.4984, 0.7335, 0.7948], ["Mg", 0.378, 0.0365, 0.2347], ["Zr", 0.4312, 0.2515, 0.0285], ["Zr", 0.6731, 0.756, 0.4719], ["O", 0.0129, 0.1591, 0.2411], ["O", 0.7334, 0.2153, 0.1622], ["Zr", 0.4559, 0.5046, 0.1945], ["Zr", 0.5889, 0.1694, 0.4618], ["O", 0.1207, 0.4247, 0.7719], ["Mg", 0.9832, 0.0169, 0.3551], ["Mg", 0.7878, 0.0028, 0.5278], ["O", 0.2089, 0.7013, 0.4282], ["O", 0.1671, 0.9908, 0.6124], ["Mg", 0.9522, 0.4781, 0.1429], ["Mg", 0.9695, 0.0596, 0.0898], ["O", 0.6609, 0.4896, 0.6271], ["O", 0.3418, 0.8838, 0.959], ["O", 0.9892, 0.6846, 0.5627], ["O", 0.5013, 0.3409, 0.4855], ["O", 0.8896, 0.797, 0.9718], ["O", 0.2676, 0.6239, 0.9086], ["Zr", 0.4314, 0.9088, 0.5458], ["O", 0.9253, 0.424, 0.5721], ["Mg", 0.5005, 0.9657, 0.9822], ["Mg", 0.6233, 0.0898, 0.2038], ["O", 0.5135, 0.4836, 0.8265], ["O", 0.289, 0.584, 0.1488], ["O", 0.6131, 0.4945, 0.2909], ["Mg", 0.6549, 0.446, 0.4554], ["Mg", 0.2081, 0.4835, 0.0334], ["O", 0.8236, 0.8573, 0.435], ["Mg", 0.7611, 0.9194, 0.9883], ["O", 0.7858, 0.531, 0.0955], ["O", 0.6205, 0.92, 0.5538], ["O", 0.8113, 0.3532, 0.924], ["Mg", 0.9406, 0.3783, 0.811], ["Mg", 0.949, 0.4712, 0.4005], ["O", 0.4999, 0.1237, 0.3234], ["O", 0.8475, 0.0717, 0.9616], ["Mg", 0.7572, 0.601, 0.2585], ["Mg", 0.2965, 0.7619, 0.085], ["Mg", 0.7113, 0.3842, 0.1895], ["Mg", 0.3445, 0.8188, 0.7966], ["O", 0.3308, 0.4823, 0.5948], ["Mg", 0.0139, 0.8226, 0.1046], ["O", 0.4979, 0.6461, 0.0824], ["O", 0.7299, 0.289, 0.4421], ["Mg", 0.2311, 0.0306, 0.9636], ["Mg", 0.8307, 0.2647, 0.5803], ["Mg", 0.491, 0.4162, 0.6635], ["O", 0.0381, 0.5645, 0.9937], ["Mg", 0.9943, 0.8909, 0.8602], ["O", 0.6431, 0.982, 0.8576], ["O", 0.5889, 0.2381, 0.9015], ["O", 0.9199, 0.9765, 0.7199], ["O", 0.3812, 0.8588, 0.2105], ["O", 0.3607, 0.3433, 0.189], ["O", 0.3617, 0.5302, 0.3582], ["O", 0.6845, 0.14, 0.6461], ["O", 0.2862, 0.3493, 0.9535], ["O", 0.4851, 0.098, 0.0953], ["O", 0.103, 0.7753, 0.7677], ["O", 0.6728, 0.7517, 0.2864], ["O", 0.4923, 0.7403, 0.4806], ["Zr", 0.1741, 0.2499, 0.2225], ["Mg", 0.2666, 0.1094, 0.5141], ["O", 0.4459, 0.9532, 0.7271], ["Zr", 0.8461, 0.5886, 0.6271], ["Zr", 0.0374, 0.1072, 0.6685], ["Zr", 0.1066, 0.6051, 0.8328], ["O", 0.1168, 0.416, 0.1713], ["O", 0.3715, 0.133, 0.8872], ["Zr", 0.1318, 0.8138, 0.5776], ["Zr", 0.659, 0.4458, 0.933], ["O", 0.1492, 0.7572, 0.1924], ["O", 0.1773, 0.2443, 0.6119], ["O", 0.9196, 0.9314, 0.2062], ["O", 0.3067, 0.783, 0.6227], ["O", 0.2522, 0.2211, 0.3796], ["O", 0.9249, 0.561, 0.787], ["O", 0.9795, 0.6096, 0.2852], ["O", 0.1365, 0.4481, 0.4218], ["Mg", 0.7619, 0.9056, 0.2681], ["Mg", 0.1038, 0.406, 0.5928], ["O", 0.3189, 0.9666, 0.4173], ["O", 0.9104, 0.2266, 0.7312], ["Zr", 0.2504, 0.2697, 0.7943], ["O", 0.9319, 0.1187, 0.504], ["Mg", 0.6102, 0.8576, 0.7385], ["O", 0.1372, 0.1355, 0.8281], ["Mg", 0.6087, 0.6149, 0.7401], ["Mg", 0.2318, 0.8467, 0.3216], ["Mg", 0.4443, 0.6199, 0.9148], ["Mg", 0.8571, 0.6277, 0.9558], ["O", 0.728, 0.0644, 0.3592], ["O", 0.7838, 0.598, 0.4426], ["O", 0.5582, 0.3926, 0.0786], ["O", 0.8689, 0.3906, 0.2732], ["Mg", 0.3515, 0.6407, 0.5125], ["Zr", 0.3275, 0.3797, 0.4471], ["O", 0.7074, 0.6038, 0.8788], ["Mg", 0.7448, 0.2054, 0.9931], ["Mg", 0.5405, 0.7901, 0.1797], ["Zr", 0.5126, 0.1253, 0.7527]]}, "structure_after_r2scan": {"lattice_angstrom": [[11.095, 0.027, 0.278], [0.027, 11.015, -0.112], [0.278, -0.112, 11.36]], "sites_fractional": [["Mg", 0.9793, 0.7562, 0.3891], ["O", 0.3993, 0.2541, 0.7157], ["O", 0.4644, 0.0812, 0.5641], ["O", 0.227, 0.165, 0.1152], ["O", 0.734, 0.6941, 0.6637], ["O", 0.0873, 0.8909, 0.424], ["Mg", 0.7756, 0.1051, 0.8011], ["Mg", 0.8273, 0.2269, 0.2933], ["O", 0.6487, 0.9453, 0.1482], ["Zr", 0.1948, 0.5773, 0.2863], ["O", 0.0565, 0.9287, 0.9972], ["O", 0.515, 0.7488, 0.8099], ["Mg", 0.3507, 0.0845, 0.2337], ["Zr", 0.396, 0.2621, 0.0304], ["Zr", 0.6966, 0.745, 0.4853], ["O", 0.9879, 0.1419, 0.2446], ["O", 0.7132, 0.2461, 0.1662], ["Zr", 0.4725, 0.5103, 0.1769], ["Zr", 0.6017, 0.1755, 0.4694], ["O", 0.1201, 0.4239, 0.7688], ["Mg", 0.977, 0.0107, 0.3683], ["Mg", 0.7952, 0.9929, 0.5684], ["O", 0.2216, 0.6877, 0.4292], ["O", 0.1557, 0.9796, 0.634], ["Mg", 0.9832, 0.5231, 0.1464], ["Mg", 0.9522, 0.0366, 0.0975], ["O", 0.7658, 0.4247, 0.7003], ["O", 0.3226, 0.8875, 0.9704], ["O", 0.9975, 0.6926, 0.5611], ["O", 0.5192, 0.3529, 0.4839], ["O", 0.811, 0.8072, 0.9096], ["O", 0.2904, 0.6267, 0.8917], ["Zr", 0.4461, 0.8748, 0.5884], ["O", 0.9605, 0.424, 0.5496], ["Mg", 0.464, 0.9908, 0.969], ["Mg", 0.6055, 0.1149, 0.2095], ["O", 0.5131, 0.4835, 0.755], ["O", 0.3153, 0.5993, 0.1376], ["O", 0.6374, 0.4948, 0.2486], ["Mg", 0.6561, 0.4492, 0.4135], ["Mg", 0.2291, 0.5098, 0.0203], ["O", 0.834, 0.8621, 0.4409], ["Mg", 0.7292, 0.9397, 0.9953], ["O", 0.8306, 0.5916, 0.1081], ["O", 0.6345, 0.895, 0.5871], ["O", 0.8059, 0.3768, 0.957], ["Mg", 0.9302, 0.3837, 0.8204], ["Mg", 0.9217, 0.4689, 0.3886], ["O", 0.4803, 0.1723, 0.3382], ["O", 0.8353, 0.0769, 0.9743], ["Mg", 0.6925, 0.6549, 0.1894], ["Mg", 0.2997, 0.7814, 0.1016], ["Mg", 0.7697, 0.4156, 0.1376], ["Mg", 0.3416, 0.7938, 0.82], ["O", 0.3038, 0.4445, 0.551], ["Mg", 0.0284, 0.7944, 0.1082], ["O", 0.5334, 0.68, 0.1118], ["O", 0.7511, 0.3037, 0.44], ["Mg", 0.2046, 0.0281, 0.959], ["Mg", 0.8333, 0.2833, 0.5907], ["Mg", 0.4386, 0.3964, 0.6364], ["O", 0.0635, 0.6182, 0.0032], ["Mg", 0.9642, 0.8858, 0.8528], ["O", 0.6209, 0.9875, 0.8619], ["O", 0.6216, 0.227, 0.8696], ["O", 0.8871, 0.9777, 0.7219], ["O", 0.3655, 0.901, 0.2219], ["O", 0.3749, 0.3423, 0.2023], ["O", 0.3851, 0.5226, 0.3434], ["O", 0.6821, 0.1414, 0.6372], ["O", 0.2689, 0.3549, 0.9444], ["O", 0.475, 0.114, 0.0993], ["O", 0.0943, 0.7752, 0.7687], ["O", 0.6476, 0.7718, 0.3157], ["O", 0.5197, 0.6843, 0.5333], ["Zr", 0.1244, 0.2695, 0.2347], ["Mg", 0.2691, 0.0826, 0.5229], ["O", 0.408, 0.9544, 0.7429], ["Zr", 0.8751, 0.5748, 0.6347], ["Zr", 0.0246, 0.1047, 0.6703], ["Zr", 0.1183, 0.6119, 0.8327], ["O", 0.1371, 0.434, 0.1519], ["O", 0.3689, 0.1314, 0.8981], ["Zr", 0.1485, 0.8069, 0.5811], ["Zr", 0.6522, 0.4139, 0.8446], ["O", 0.1587, 0.7551, 0.2089], ["O", 0.1684, 0.2225, 0.6157], ["O", 0.9204, 0.9003, 0.2139], ["O", 0.3103, 0.7427, 0.6448], ["O", 0.2435, 0.1762, 0.3607], ["O", 0.9317, 0.5697, 0.803], ["O", 0.0095, 0.5997, 0.3072], ["O", 0.1675, 0.3973, 0.3729], ["Mg", 0.7572, 0.9147, 0.2824], ["Mg", 0.1337, 0.3902, 0.5635], ["O", 0.3253, 0.9125, 0.4728], ["O", 0.903, 0.2287, 0.7432], ["Zr", 0.2302, 0.2651, 0.794], ["O", 0.9306, 0.1116, 0.5171], ["Mg", 0.6789, 0.8245, 0.7884], ["O", 0.1218, 0.1315, 0.8381], ["Mg", 0.5686, 0.6317, 0.6938], ["Mg", 0.2393, 0.8484, 0.337], ["Mg", 0.4941, 0.6213, 0.93], ["Mg", 0.8248, 0.6331, 0.9413], ["O", 0.7133, 0.0765, 0.356], ["O", 0.7786, 0.5738, 0.4598], ["O", 0.5022, 0.4235, 0.0139], ["O", 0.9149, 0.378, 0.2394], ["Mg", 0.3557, 0.6119, 0.5063], ["Zr", 0.3575, 0.3346, 0.3857], ["O", 0.6664, 0.5809, 0.9042], ["Mg", 0.7388, 0.2189, 0.0026], ["Mg", 0.5257, 0.8352, 0.2089], ["Zr", 0.5077, 0.1106, 0.7463]]}, "run_times": ["r²SCAN and HSE06 on the channel's crystal in our DFT code (8 atoms): 8 s on 16 vCPUs (Intel Xeon).", "melt, quench and vibrations of the glass with PET-MAD, 6 runs (115 atoms): 1,404 to 2,401 s each on 4 vCPUs (AMD EPYC, Intel Xeon).", "r²SCAN relaxation of the glass in our DFT code, 6 runs (115 atoms): 132 to 711 s each on 16 vCPUs (AMD EPYC, Intel Xeon).", "levels of the glass in our DFT code, once with HSE06 and twice with dielectric-dependent PBE0, 6 runs (115 atoms): 248 to 459 s each on 16 vCPUs (AMD EPYC, Intel Xeon).", "melt and quench of the insulator on the channel with PET-MAD, 10 runs (288 atoms): 887 to 1,908 s each on 16 vCPUs (AMD EPYC, Intel Xeon).", "r²SCAN relaxation of the stack in our DFT code, 10 runs (384 atoms): 233 to 343 s each on 16 vCPUs (AMD EPYC)."]}